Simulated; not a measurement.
{"formula": "HgNpS2", "space_group": "P-3m1", "property": "relaxed structure and formation energy", "method": {"name": "r²SCAN+rVV10", "program": "dft", "known_error": "On compounds of Pa to Cm in our tests, with or without rVV10, it missed over 50 measured formation enthalpies by 0.07 to 0.08 eV per atom and 147 volumes by 2.2% on average."}, "notes": ["The values with spin–orbit coupling rest on a further run, with no atom moved and the spins started along c. All the others leave it out. With Pa to Cm we haven't tested the coupling's effect on the formation energy against measurement, and it can differ much between functionals and between programs.", "The hull is built from a list of measured and predicted phases of these elements, in the same method. Most of those were relaxed by a learned potential and then loosely by DFT, which in a few left the potential's cell as it was.", "In our tests the cohesive energies of Th to Cm missed by up to 1 eV per atom.", "Our list of phases has no other structure of this formula, so none was compared.", "A partly filled 5f shell has several states in r²SCAN, and a calculation can end in one that is up to 0.1 eV per atom above the lowest, with another gap and another ranking of the magnetic orders.", "The moments on neptunium are the spins alone, without the orbital moment, which opposes the spin and is usually as large or larger. The real moments on neptunium, and their order, may be quite different, or they may vanish.", "Neptunium has no stable isotope, so this crystal is radioactive.", "r²SCAN+rVV10 can choose the wrong magnetic order, or give one to a crystal that really has none."], "values": {"formation_energy_eV_per_atom": -1.243, "energy_above_hull_meV_per_atom": 178, "cohesive_energy_eV_per_atom": 4.2, "band_gap_eV": 0.41, "gap_is_direct": false, "least_direct_gap_eV": 0.56, "density_g_per_cm3": 7.37, "volume_Å3_per_atom": 28.28, "magnetic_order": "ferromagnetic", "kind_of_order_is_decided_in_this_method": true, "net_moment_μB_per_formula_unit": 3.0, "formation_energy_with_spin_orbit_eV_per_atom": -1.212, "band_gap_with_spin_orbit_eV": 0.39, "dimensions_of_bonding": 3, "is_polar": false, "nearest_neighbours_Å": {"Np–S": 2.7, "Hg–S": 3.52}, "neighbours": {"Hg": "6 S at 3.52 Å", "Np": "6 S at 2.70 Å [NpS₆ octahedron, angles 82 to 98°]", "S": "3 Np at 2.70 Å and 3 Hg at 3.52 Å"}, "shortest_distances_of_other_pairs_Å": {"Hg–Np": 3.92}, "lowest_mixture_of_other_formulas": [{"formula": "Np3S5", "space_group": "Pnma", "share_of_atoms": 0.667, "formation_energy_eV_per_atom": -2.07, "structure_is_from": "the Materials Project"}, {"formula": "HgS", "space_group": "P3_221", "share_of_atoms": 0.167, "formation_energy_eV_per_atom": -0.242, "structure_is_from": "the Materials Project"}, {"formula": "Hg", "share_of_atoms": 0.167}], "energy_above_that_mixture_meV_per_atom": 178}, "structure": {"cell": {"a": 4.083, "c": 7.833}, "sites": [["Hg", "1a", 0, 0, 0], ["Np", "1b", 0, 0, 0.5], ["S", "2d", "1/3", "2/3", 0.333]], "relaxed_in": "r²SCAN+rVV10", "before_relaxation": {"source": "a calculated one from the Alexandria database", "space_group": "C2/m", "cell": {"a": 6.956, "b": 4.017, "c": 9.095, "beta": 90.74}, "sites": [["Hg", "2a", 0, 0, 0], ["Np", "2c", 0, 0, 0.5], ["S", "4i", 0.3309, 0, 0.3529]]}}, "notes_on_the_results": {"notes": ["DFT reaches this structure both by itself and after a learned potential has taken the relaxation's first steps. No distortion of lower symmetry was looked for, except any that an order of spins or orbitals brings, so the crystal may be unstable against one.", "The crystal's relaxation began in space group C2/m with 4 atoms in the primitive cell, and ended within 0.03 Å of the higher symmetry of space group P-3m1.", "Through its 6 S, Hg shares faces with 2 Np, edges with 6 Hg, and corners with 12 Np. Through its 6 S, Np shares faces with 2 Hg, edges with 6 Np, and corners with 12 Hg.", "The crystal's strongest bonds, judged by their lengths, formed layers before its relaxation, and now form a three-dimensional network. A bond that joins them, Hg–S, has shortened from 3.98 to 3.52 Å.", "The formation energy is relative to solid Hg, α-Np and orthorhombic S₈.", "The band gap is indirect, from a point near k = (0.22, 0.22, 0) to M. Both edges of the gap belong to the majority spin. The least direct gap within one spin lies at a point near k = (0.27, 0.2, 0). r²SCAN puts the filled 5f levels of neptunium too high and the empty ones too low, so the real gap may be much wider than r²SCAN's. Here k is in the reciprocal axes of the conventional cell.", "Spin–orbit coupling changes the gap by at most a third, and on average narrows the direct gaps by under a third of the least one, so the bands are taken not to be inverted by it.", "A run with spin–orbit coupling can settle in several states, so it was started both afresh and from the saved density of a run without the coupling. The start from the density gives the values with the coupling, since it ended 142 meV per Np atom below the fresh start, which had no gap, or one under 0.05 eV. These starts can't rule out a still lower state. Each run that read the density was on the DFT code, and its time includes a repeat of the run that saved it."]}, "run_times": {"relaxation_and_ground_state": ["The learned potential PET-OMat, first guess at the structure, which DFT may not use (4 atoms): 8 s on 4 vCPUs (Intel Xeon).", "r²SCAN+rVV10 single point, 11 runs: from 13 s (4 atoms, 196 k-points, light settings) to 2.0 min (4 atoms, 384 k-points, spin-polarised) on 4 vCPUs (Intel Xeon), summing to 9.8 min.", "r²SCAN+rVV10 single point, 8 runs (spin-polarised, light settings): from 26 s (4 atoms, 400 k-points) to 57 s (8 atoms, 200 k-points) on 16 vCPUs (Intel Xeon), summing to 5.0 min.", "r²SCAN+rVV10 relaxation, 6 runs (spin-polarised): from 22 s (4 atoms, 405 k-points, 2 steps) to 3.7 min (8 atoms, 98 k-points, 8 steps) on 16 vCPUs, summing to 11 min.", "r²SCAN+rVV10 relaxation, 2 runs (4 atoms, spin-polarised): 64 s (96 k-points, 2 steps) and 3.2 min (72 k-points, 8 steps) on 4 vCPUs (Intel Xeon).", "r²SCAN+rVV10 single point with band energies (4 atoms, 450 k-points, bands at 140 k-points, spin-polarised): 20 s on 16 vCPUs (Intel Xeon).", "r²SCAN+rVV10 single point with band energies, 3 runs (4 atoms, spin-polarised): from 44 s (144 k-points, bands at 19 k-points) to 72 s (450 k-points, bands at 36 k-points) on 4 vCPUs (Intel Xeon), summing to 3.1 min.", "r²SCAN+rVV10+SOC single point with band energies, 3 runs (4 atoms, 144 k-points): from 1.9 min (bands at 19 k-points) to 5.4 min (with a search for the band edges over many further k-points) on 4 vCPUs (Intel Xeon), summing to 10 min.", "Together these used 6.1 vCPU-hours."]}}